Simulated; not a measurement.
{"formula": "Ca4PdO6", "space_group": "R-3c", "property": "surface energy and band edges", "of": {"face": "(0 1 -1 2)", "termination": "half a plane of Ca, with O at 0.61 Å beneath it as cut"}, "method": {"name": "r²SCAN on a slab, with HSE06 for the band edges that are marked so", "program": "dft", "known_error": "In our tests on ten faces, ionisation energies were on average 0.4 eV off in HSE06 and 0.8 in r²SCAN, and up to 1.1 and 1.7 too low (MgO), and seven faces' affinities 0.3 and 0.4 eV off on average, and up to 0.9 and 1.2; the surface energy is untested."}, "notes": ["The band edges are the crystal's own, and leave out the face's states in the gap.", "The cut leaves half of one plane on each side, and a face that ends in a whole plane can have very different values.", "The cut breaks 29.7 Ca–O (2.32 to 2.69 Å) bonds per nm², for the two new faces together.", "The slab is bare and stoichiometric. A learned potential (PET-OMat) chose its cut and starting positions, from which r²SCAN relaxed it, with its middle held. A reconstruction may have been missed.", "The remaining notes are on the crystal's structure and ground state.", "In our tests on compounds of Rh, Ir, Pd, Pt or Au with oxygen or a halogen, the gap in r²SCAN was typically 30 to 50% narrower than HSE06's, which may itself be too wide."], "caution": "Some of these results are doubtful; see the notes after them.", "structure": {"cell": {"a": 9.28, "c": 11.182}, "sites": [["Ca", "6a", 0, 0, 0.25], ["Ca", "18e", 0.3662, 0, 0.25], ["Pd", "6b", 0, 0, 0], ["O", "36f", 0.0331, 0.1917, 0.3957]], "relaxed_in": "r²SCAN", "starting_structure": "a calculated one from the Materials Project", "slab": {"atoms": 110, "thickness_A": 22.9, "surface_cell": {"a": 6.53, "b": 9.28, "gamma": 90.0}}}, "values": {"surface_energy_J_per_m2": 1.48, "ionisation_energy_eV": 2.81, "electron_affinity_eV": 0.56, "ionisation_energy_hse06_eV": 3.61, "electron_affinity_hse06_eV": 0.01, "gap_at_face_eV": 1.94, "empty_surface_states_below_conduction_bottom_eV": 0.31, "tensile_surface_stress_averaged_over_directions_N_per_m": 1.6, "outer_atoms_move_out_from_slab_middle_A": {"Ca": {"least": -0.29, "greatest": 0.04}}}, "ground_state": {"method": "r²SCAN", "program": "dft", "energy_above_hull_meV_per_atom": 0, "magnetic_order": "none"}, "notes_on_the_results": {"notes": ["The lowest of the face's empty states lies only 0.87 eV under the vacuum level, and so may reach well outside the face.", "Another cut of this face gives 1.44 J/m², as the mean of its two sides.", "Another cut of this face, which the learned potential puts about as low or lower, wasn't calculated to the end or failed a check."]}, "run_times": {"this_property": ["The learned potential PET-OMat, first guess at the structure, which DFT may not use (22 atoms): 6 s on 4 vCPUs (AMD EPYC).", "The learned potential PET-OMat, screening and relaxations of candidate slabs, 3 runs (at most 128 atoms): from 1.8 min (1 face) to 7.0 min (12 faces) on 16 vCPUs (AMD EPYC), summing to 12 min.", "r²SCAN relaxation in a fixed cell, 8 runs (cell with vacuum): from 26 s (66 atoms, 6 k-points, 5 steps) to 71 s (110 atoms, 6 k-points, 6 steps) on 16 vCPUs (AMD EPYC), summing to 5.9 min.", "r²SCAN single point, 16 runs: from 15 s (66 atoms, 4 k-points, cell with vacuum) to 5.3 min (110 atoms, 54 k-points, cell with vacuum) on 16 vCPUs (AMD EPYC), summing to 18 min.", "r²SCAN single point, 4 runs: from 12 s (22 atoms, 4×4×4 k-mesh) to 30 s (44 atoms, 4 k-points, cell with vacuum) on 4 vCPUs (AMD EPYC), summing to 81 s.", "r²SCAN single point with band energies, 4 runs (cell with vacuum): from 95 s to 3.0 min (both of those: 110 atoms, 12 k-points, bands at 17 k-points) on 16 vCPUs (AMD EPYC), summing to 9.0 min.", "r²SCAN single point with band energies (22 atoms, 32 k-points, bands at 1 k-point): 10 s on 4 vCPUs (AMD EPYC).", "HSE06 single point with band energies (22 atoms, 32 k-points, bands at 3 k-points): 28 s on 16 vCPUs (AMD EPYC).", "HSE06 single point, 4 runs (4 k-points, cell with vacuum): from 40 s (44 atoms) to 1.9 min (66 atoms) on 16 vCPUs (AMD EPYC), summing to 5.0 min.", "Together these used 13 vCPU-hours.", "These runs were for 5 cuts of its faces together."]}}